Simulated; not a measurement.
{"formula": "Ba2AgAu3Sn4", "space_group": "P-4m2", "property": "electric field gradients and quadrupole couplings", "method": {"name": "r²SCAN", "program": "dft", "known_error": "These runs use's own PAW data, which differ from the ground state's."}, "notes": ["The gradients are for atoms at rest. Vzz is the tensor's principal value of largest size. A coupling is the size of eQVzz/h, for the isotope's tabulated quadrupole moment Q (Stone, IAEA, INDC(NDS)-0833, 2021). A site's number counts its element's sites in the structure's order.", "Spin–orbit coupling is left out, which can move the gradients at and beside Au and Sn. In our tests it moved some heavy elements' by next to nothing, and Bi's in Bi₂Se₃ by over half."], "caution": "Some of these results are doubtful; see the notes after them.", "structure": {"cell": {"a": 4.823, "c": 11.333}, "sites": [["Ba", "2g", 0, 0.5, 0.2441], ["Ag", "1a", 0, 0, 0], ["Au", "1b", 0.5, 0.5, 0], ["Au", "2g", 0, 0.5, 0.6303], ["Sn", "1c", 0.5, 0.5, 0.5], ["Sn", "1d", 0, 0, 0.5], ["Sn", "2g", 0, 0.5, 0.8736]], "relaxed_in": "r²SCAN", "starting_structure": "a calculated one from the Alexandria database"}, "values": {"sites": {"Ba": {"Vzz_1e21_V_per_m2": 3.59, "asymmetry": 0.07, "isotope": "137Ba", "quadrupole_coupling_size_MHz": 20.5, "highest_NQR_line_MHz": 10.3}, "Ag": {"Vzz_1e21_V_per_m2": -2.18, "asymmetry": 0.0}, "Au1": {"Vzz_1e21_V_per_m2": -3.69, "asymmetry": 0.0, "Vzz_axis": "along c", "isotope": "197Au", "quadrupole_coupling_size_MHz": 48.7, "highest_NQR_line_MHz": 24.4}, "Au2": {"Vzz_1e21_V_per_m2": -3.31, "asymmetry": 0.2, "Vzz_axis": "along c (towards a neighbouring Sn)", "isotope": "197Au", "quadrupole_coupling_size_MHz": 43.8, "highest_NQR_line_MHz": 22.0}, "Sn1": {"Vzz_1e21_V_per_m2": -12.8, "asymmetry": 0.0}, "Sn2": {"Vzz_1e21_V_per_m2": -13.0, "asymmetry": 0.0}, "Sn3": {"Vzz_1e21_V_per_m2": -4.62, "asymmetry": 0.85}}}, "ground_state": {"method": "r²SCAN", "program": "dft", "energy_above_hull_meV_per_atom": 0, "magnetic_order": "none"}, "notes_on_the_results": {"notes": ["At Au1, a coarser mesh of k-points changes the gradient by 12%.", "At Au2, a coarser mesh of k-points changes the gradient by 15%.", "By Löwdin's projections in the DFT code, Au1's d orbitals hold 9.66 electrons, and dxy + dx²−y² − (dxz + dyz)/2 − dz² is +0.01, with z along the axis of Vzz; Au2's d orbitals hold 9.61 electrons, and dxy + dx²−y² − (dxz + dyz)/2 − dz² is −0.01, with z along the axis of Vzz. These counts move charge from anions to cations, so they compare only between sites with like neighbours, and to about 0.03 electron. A positive imbalance makes Vzz more positive, but uneven p orbitals, which aren't counted, often outweigh it.", "The gradient at Au1 and Au2 is less sure than the known error says. Those of linear gold(I) were 11 to 38% too small, and those of square-planar gold(III) up to 1.9 mm/s off, most of all where the measured one is near zero.", "At Ba, Ag, Sn1, Sn2 and Sn3, a coarser mesh of k-points may change the gradient by up to a quarter, or by 0.04 × 10²¹ V/m² where it is small.", "Where the asymmetry is near 1, Vzz's sign and axis say little."]}, "run_times": {"this_property": ["r²SCAN single point with electric field gradients (10 atoms, 1,440 k-points): 2.5 min on 4 vCPUs (Intel Xeon).", "r²SCAN single point with electric field gradients on a coarser k-mesh as a check (10 atoms, 726 k-points): 1.9 min on 4 vCPUs (Intel Xeon).", "r²SCAN single point (10 atoms, 300 k-points): 44 s on 4 vCPUs (AMD EPYC).", "Together these used 21 vCPU-minutes."]}}